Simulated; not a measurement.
{"material": "amorphous In₄₁Sn₂₃Zn₂₂W₁₄ oxide", "nominal_atomic_percent": {"In": 15.1, "O": 63.17, "Sn": 8.47, "W": 5.16, "Zn": 8.1}, "how_its_cells_were_made": "The learned potential PET-MAD-S 1.6 cooled 6 melts of about 101 atoms (starting temperature 3300 to 4300 K) at 72 to 94 K/ps, with its pressure corrected to DFT's, to 45% of their starting temperature, and then to 300 K in a few ps. VASP, in r²SCAN+rVV10 without spin, then relaxed each glass's atoms and volume at 0 K. Springs kept the hot anions from pairing. So fast a quench leaves more disorder than a real glass has, and the composition may really crystallise or unmix.", "cell": "Number 4 of 6. One cell's values scatter about the glass's.", "atoms_in_the_cell": {"In": 16, "O": 64, "Sn": 8, "W": 5, "Zn": 9}, "structure": {"method": "A learned potential's quench, last relaxed in r²SCAN+rVV10 by our DFT code.", "cubic_cell_side_angstrom": 10.832, "positions_angstrom": {"In": [[8.84, 5.34, 3.53], [4.64, 5.68, 10.17], [9.61, 1.47, 10.73], [4.35, 0.15, 10.8], [4.3, 8.57, 8.35], [4.47, 2.76, 8.23], [6.18, 6.2, 2.7], [1.44, 5.6, 4.41], [8.56, 2.5, 7.7], [1.34, 0.48, 8.08], [6.82, 7.31, 5.9], [7.02, 7.98, 10.45], [2.11, 2.98, 6.03], [1.28, 9.34, 10.63], [3.79, 6.01, 6.62], [4.47, 0.45, 3.33]], "O": [[2.24, 7.27, 5.45], [2.85, 9.9, 7.33], [6.33, 10.03, 10.35], [9.45, 3.36, 3.05], [5.55, 10.47, 4.92], [2.86, 10.29, 4.36], [5.72, 7.17, 8.98], [7.9, 1.39, 9.46], [4.81, 9.79, 1.79], [9.61, 0.62, 4.74], [1.28, 6.21, 2.46], [0.36, 9.27, 5.74], [5.54, 10.22, 7.74], [3.73, 8.96, 10.39], [10.62, 7.1, 7.47], [8.01, 6.13, 7.15], [3.13, 6.58, 0.58], [7.55, 6.97, 3.99], [4.84, 7.89, 6.25], [10.19, 6.18, 4.92], [0.5, 2.56, 0.21], [2.2, 8.87, 1.72], [0.78, 3.57, 4.44], [8.32, 3.13, 0.54], [10.4, 10.4, 0.59], [8.17, 9.38, 8.77], [1.2, 1.13, 6.04], [8.42, 8.62, 1.11], [4.3, 3.61, 0.05], [3.54, 1.32, 1.56], [0.86, 1.06, 2.81], [6.67, 4.66, 9.88], [2.35, 2.43, 8.28], [0.8, 4.36, 7.27], [8.14, 8.95, 5.82], [6.53, 3.15, 7.23], [4.23, 2.12, 6.23], [7.11, 1.82, 4.4], [4.25, 7.55, 3.17], [7.96, 5.71, 1.63], [10.46, 1.73, 8.61], [2.28, 3.69, 1.95], [0.5, 9.37, 8.65], [1.8, 4.87, 10.1], [10.37, 9.22, 3.21], [4.4, 4.81, 8.27], [10.45, 5.05, 0.75], [2.75, 7.16, 8.14], [5.67, 5.28, 5.8], [5.93, 2.28, 1.55], [5.38, 1.39, 9.46], [5.54, 7.17, 0.89], [8.66, 6.87, 9.89], [8.63, 0.9, 1.72], [6.93, 4.21, 3.63], [7.7, 0.64, 7.05], [9.09, 3.68, 6.09], [2.21, 0.32, 10.17], [7.71, 9.99, 3.23], [3.07, 4.63, 5.28], [4.47, 2.58, 3.66], [0.54, 7.4, 10.71], [4.63, 4.89, 2.41], [9.54, 4.26, 8.93]], "Sn": [[7.63, 10.77, 5.12], [0.75, 3.46, 9.13], [7.66, 2.57, 2.51], [0.77, 10.75, 4.45], [9.86, 5.34, 6.95], [1.42, 8.24, 7.09], [8.56, 5.04, 10.67], [5.81, 3.32, 5.2]], "W": [[6.99, 10.72, 8.73], [1.18, 5.94, 0.66], [3.85, 8.2, 1.51], [4.04, 3.32, 1.86], [9.1, 9.9, 2.09]], "Zn": [[3.64, 8.54, 4.79], [4.19, 0.1, 6.25], [9.73, 8.18, 5.02], [9.97, 2.5, 4.85], [0.5, 3.01, 2.53], [6.46, 2.77, 10.53], [6.53, 5.08, 7.87], [1.63, 1.16, 1.04], [9.7, 8.09, 8.84]]}}, "density": {"method": "The volume that VASP's r²SCAN+rVV10 gave after the learned potential's quench.", "known_error": "It was 4% from the measured density (root mean square) in 45 oxide glasses and dense films.", "g_per_cm3": 6.95}, "thermal_conductivity": {"method": "Calculated by the harmonic theory of Allen and Feldman, in r²SCAN+rVV10 without spin, by our plane-wave PAW DFT code. That relaxed the cell's atoms again at its volume, to 0.003 eV/Å, and found its force constants by perturbation theory, at 500 eV and Γ. They were interpolated to 4×4×4 wavevectors, with the long-ranged forces of the Born charges. A mode's diffusivity sums its couplings to the others by the heat flux, and we gave that sum's delta function a Gaussian's standard deviation of 1 meV, which is four spacings of the lower half of the modes. The modes have Bose–Einstein statistics, and the structure is frozen at every temperature. Anharmonicity, the long free paths of sound waves, any electrons' heat and a film's interfaces are left out.", "known_error": "It usually reads low, and it failed its check on films. For about 55 bulk oxide glasses at room temperature, it gave a median 0.8 of the measured value, and 0.65 to 1.1 for eight in ten. About a quarter of those were measured as diffusivities, which we multiplied by our own heat capacities. For 19 oxide and nitride films the median was 0.8 too, but that range was 0.5 to 1.6, and it predicted the changes between one laboratory's films no better than assuming none. In–Zn and In–Ga–Zn oxides read 0.45 to 0.75, and no oxide of Hf or Zr could be checked. Other temperatures are nearly unchecked, and the cold values can be much lower still, as Si₃N₄'s was at 100 K.", "at_300_k_w_per_m_k": 0.781, "along_x_y_and_z_at_300_k_w_per_m_k": [0.811, 0.783, 0.751], "by_temperature_w_per_m_k": {"100 K": 0.43, "150 K": 0.571, "200 K": 0.669, "250 K": 0.735, "300 K": 0.781, "400 K": 0.837, "500 K": 0.867, "600 K": 0.885}}, "dielectric_response": {"method": "Perturbation theory in r²SCAN+rVV10 by our DFT code, on a shifted 2×2×2 mesh, with the ions' part from the harmonic modes at Γ. One soft mode can dominate that part in a cell.", "known_error": "These weren't themselves checked against measurements. In 356 oxide cells both constants were a median 2% above those of a method in VASP, whose static constant erred by about 25% against measured oxides. That one was 1.6 to 1.8 times too high for five of nine films with much La or Zr, and only 0.4 to 0.6 of the four highest measured constants, those of Nb₂O₅, SrTa₂O₆, LaLuO₃ and a bismuth borate.", "electronic_dielectric_constant": 4.45, "static_dielectric_constant": 16.8, "mean_born_charges_e": {"In": 3.37, "O": -2.17, "Sn": 4.29, "W": 6.02, "Zn": 2.29}}, "run_times": ["r²SCAN+rVV10 relaxation, perturbation theory with a field and Allen–Feldman sums in our DFT code (102 atoms): 695 s on 16 vCPUs (AMD EPYC)."]}